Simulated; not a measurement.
{"series": "Permittivity and gap: rutile TiO₂ with 2 M for Ti and 1 O vacancy in 8 formula units, in the lowest arrangement found, as a (110) film clamped to the lattice of RuO₂", "what_changes": "M", "about": "These values are gathered from the members' own records, and the series may have further members that aren't given here. A pair of members is compared in the methods that have both. The methods disagree on it if two put it in opposite orders, each by more than any stated margin, and it's otherwise too close to tell if one is within that margin. Signs are counted likewise. A percentage is null where the mean size is within the margin. Agreement between methods doesn't show that they're right.", "quantities": [{"quantity": "1000 over the static permittivity normal to the film", "methods_and_checks": ["DFT in VASP at 0 K, in small ordered cells, from structures that the learned potential PET-MAD proposed. Each functional has its own relaxations. A ferroelectric cell's permittivity is that of one frozen domain. So a dopant or strain that makes it more polar can lower it here, and yet raise it at room temperature, by bringing the Curie point nearer. No such permittivity has a check against measurements. Of the checks against measurements that bear on such cells, r²SCAN+rVV10 passed 1 and missed 4, as the members' records say. It missed the check of changes with doping and alloying. A doped cell is one arrangement in one shape of cell, either of which can decide the sign of a change. Undoped rutile TiO₂ is much too soft here. Its permittivity in r²SCAN+rVV10 is about 270 along a and 440 along c, against a measured 90 and 167 at room temperature, and 115 and 251 at 4 K (Samara and Peercy). So it probably turns polar too readily with strain or dopants. In PBEsol even the stress-free crystal distorts, by its vibration at (½, ½, ¼), which the real one doesn't."], "members": [{"member": "Al", "note": "As the cell repeats, its added Al atoms form endless sheets of sites under 4.7 Å apart. By formal charges, its ions' shifts give a polarisation in µC/cm² of 17.8 in r²SCAN+rVV10, 18.8 in PBEsol and 17 in the LDA. Since the film keeps the shear of its dopants' order, lengths in its plane differ by up to 1.5% in r²SCAN+rVV10 from those of an unsheared film on that electrode, whose permittivity could differ by tens of percent. Its own record lists a doubt.", "r²SCAN+rVV10": 31.6, "PBEsol": 33.0, "LDA": 30.3}, {"member": "Ga", "note": "As the cell repeats, its added Ga atoms form endless rows of sites under 4.7 Å apart. By formal charges, its ions' shifts give a polarisation in µC/cm² of 17.2 in r²SCAN+rVV10, 19.4 in PBEsol and 17.9 in the LDA. Since the film keeps the shear of its dopants' order, lengths in its plane differ by up to 1.6% in r²SCAN+rVV10 from those of an unsheared film on that electrode, whose permittivity could differ by tens of percent. Its own record lists a doubt.", "r²SCAN+rVV10": 12.3, "PBEsol": 12.3, "LDA": 13.5}, {"member": "Sc", "note": "As the cell repeats, its added Sc atoms form endless sheets of sites under 4.7 Å apart. By formal charges, its ions' shifts give a polarisation in µC/cm² of 12 in r²SCAN+rVV10, 12.9 in PBEsol and 11.1 in the LDA. Since the film keeps the shear of its dopants' order, lengths in its plane differ by up to 3.1% in r²SCAN+rVV10 from those of an unsheared film on that electrode, whose permittivity could differ by tens of percent. Its own record lists a doubt.", "r²SCAN+rVV10": 56.0, "PBEsol": 54.4, "LDA": 52.1}, {"member": "Y", "note": "As the cell repeats, its added Y atoms form endless sheets of sites under 4.7 Å apart. By formal charges, its ions' shifts give a polarisation in µC/cm² of 1.5 in r²SCAN+rVV10, 2.1 in PBEsol and 1.7 in the LDA. Since the film keeps the shear of its dopants' order, lengths in its plane differ by up to 5.3% in r²SCAN+rVV10 from those of an unsheared film on that electrode, whose permittivity could differ by tens of percent. Its own record lists a doubt.", "r²SCAN+rVV10": 73.5, "PBEsol": 78.2, "LDA": 69.0}], "agreement": {"margin": 0.6, "all methods": {"on_each_member's_sign": {"agree": 4, "disagree": 0}, "on_each_pair's_order": {"agree": 6, "disagree": 0}}, "PBEsol against r²SCAN+rVV10": {"on_each_member's_sign": {"agree": 4, "disagree": 0}, "on_each_pair's_order": {"agree": 6, "disagree": 0}, "mean_difference": 1.12, "mean_absolute_difference_as_percent_of_the_mean_size": 4.4, "mean_absolute_difference_in_changes_between_members_as_percent_of_their_mean_size": 9.8}, "LDA against r²SCAN+rVV10": {"on_each_member's_sign": {"agree": 4, "disagree": 0}, "on_each_pair's_order": {"agree": 6, "disagree": 0}, "mean_difference": -2.12, "mean_absolute_difference_as_percent_of_the_mean_size": 6.3, "mean_absolute_difference_in_changes_between_members_as_percent_of_their_mean_size": 9.5}}}, {"quantity": "1000 over the mean static permittivity", "methods_and_checks": ["DFT in VASP at 0 K, in small ordered cells, from structures that the learned potential PET-MAD proposed. Each functional has its own relaxations. A ferroelectric cell's permittivity is that of one frozen domain. So a dopant or strain that makes it more polar can lower it here, and yet raise it at room temperature, by bringing the Curie point nearer. No such permittivity has a check against measurements. Of the checks against measurements that bear on such cells, r²SCAN+rVV10 passed 1 and missed 4, as the members' records say. It missed the check of changes with doping and alloying. A doped cell is one arrangement in one shape of cell, either of which can decide the sign of a change. Undoped rutile TiO₂ is much too soft here. Its permittivity in r²SCAN+rVV10 is about 270 along a and 440 along c, against a measured 90 and 167 at room temperature, and 115 and 251 at 4 K (Samara and Peercy). So it probably turns polar too readily with strain or dopants. In PBEsol even the stress-free crystal distorts, by its vibration at (½, ½, ¼), which the real one doesn't."], "members": [{"member": "Al", "note": "As the cell repeats, its added Al atoms form endless sheets of sites under 4.7 Å apart. By formal charges, its ions' shifts give a polarisation in µC/cm² of 17.8 in r²SCAN+rVV10, 18.8 in PBEsol and 17 in the LDA. Since the film keeps the shear of its dopants' order, lengths in its plane differ by up to 1.5% in r²SCAN+rVV10 from those of an unsheared film on that electrode, whose permittivity could differ by tens of percent. Its own record lists a doubt.", "r²SCAN+rVV10": 23.7, "PBEsol": 23.3, "LDA": 21.5}, {"member": "Ga", "note": "As the cell repeats, its added Ga atoms form endless rows of sites under 4.7 Å apart. By formal charges, its ions' shifts give a polarisation in µC/cm² of 17.2 in r²SCAN+rVV10, 19.4 in PBEsol and 17.9 in the LDA. Since the film keeps the shear of its dopants' order, lengths in its plane differ by up to 1.6% in r²SCAN+rVV10 from those of an unsheared film on that electrode, whose permittivity could differ by tens of percent. Its own record lists a doubt.", "r²SCAN+rVV10": 13.2, "PBEsol": 13.6, "LDA": 14.0}, {"member": "Sc", "note": "As the cell repeats, its added Sc atoms form endless sheets of sites under 4.7 Å apart. By formal charges, its ions' shifts give a polarisation in µC/cm² of 12 in r²SCAN+rVV10, 12.9 in PBEsol and 11.1 in the LDA. Since the film keeps the shear of its dopants' order, lengths in its plane differ by up to 3.1% in r²SCAN+rVV10 from those of an unsheared film on that electrode, whose permittivity could differ by tens of percent. Its own record lists a doubt.", "r²SCAN+rVV10": 31.2, "PBEsol": 29.9, "LDA": 30.6}, {"member": "Y", "note": "As the cell repeats, its added Y atoms form endless sheets of sites under 4.7 Å apart. By formal charges, its ions' shifts give a polarisation in µC/cm² of 1.5 in r²SCAN+rVV10, 2.1 in PBEsol and 1.7 in the LDA. Since the film keeps the shear of its dopants' order, lengths in its plane differ by up to 5.3% in r²SCAN+rVV10 from those of an unsheared film on that electrode, whose permittivity could differ by tens of percent. Its own record lists a doubt.", "r²SCAN+rVV10": 29.4, "PBEsol": 30.8, "LDA": 30.2}], "agreement": {"margin": 0.4, "all methods": {"on_each_member's_sign": {"agree": 4, "disagree": 0}, "on_each_pair's_order": {"agree": 5, "disagree": 1}}, "PBEsol against r²SCAN+rVV10": {"on_each_member's_sign": {"agree": 4, "disagree": 0}, "on_each_pair's_order": {"agree": 5, "disagree": 1}, "mean_difference": 0.025, "mean_absolute_difference_as_percent_of_the_mean_size": 3.6, "mean_absolute_difference_in_changes_between_members_as_percent_of_their_mean_size": 14.9}, "LDA against r²SCAN+rVV10": {"on_each_member's_sign": {"agree": 4, "disagree": 0}, "on_each_pair's_order": {"agree": 5, "disagree": 0, "too_close_to_tell": 1}, "mean_difference": -0.3, "mean_absolute_difference_as_percent_of_the_mean_size": 4.5, "mean_absolute_difference_in_changes_between_members_as_percent_of_their_mean_size": 17.4}}}, {"quantity": "the permittivity between fields of ±1 MV/cm normal to the film", "methods_and_checks": ["DFT in VASP at 0 K, in small ordered cells, from structures that the learned potential PET-MAD proposed. Each functional has its own relaxations. Of the checks against measurements that bear on such cells, r²SCAN+rVV10 passed none and missed 1, as the members' records say. A doped cell is one arrangement in one shape of cell, either of which can decide the sign of a change."], "members": [{"member": "Al", "note": "As the cell repeats, its added Al atoms form endless sheets of sites under 4.7 Å apart. Since the film keeps the shear of its dopants' order, lengths in its plane differ by up to 1.5% in r²SCAN+rVV10 from those of an unsheared film on that electrode, whose permittivity could differ by tens of percent. Its own record lists a doubt.", "r²SCAN+rVV10": 31.8, "PBEsol": 30.4, "LDA": 33.3}, {"member": "Ga", "note": "As the cell repeats, its added Ga atoms form endless rows of sites under 4.7 Å apart. Since the film keeps the shear of its dopants' order, lengths in its plane differ by up to 1.6% in r²SCAN+rVV10 from those of an unsheared film on that electrode, whose permittivity could differ by tens of percent. Its own record lists a doubt.", "r²SCAN+rVV10": 94.4, "PBEsol": 90.4, "LDA": 82.4}, {"member": "Sc", "note": "As the cell repeats, its added Sc atoms form endless sheets of sites under 4.7 Å apart. Since the film keeps the shear of its dopants' order, lengths in its plane differ by up to 3.1% in r²SCAN+rVV10 from those of an unsheared film on that electrode, whose permittivity could differ by tens of percent. Its own record lists a doubt.", "r²SCAN+rVV10": 17.8, "PBEsol": 18.3, "LDA": 19.1}, {"member": "Y", "note": "As the cell repeats, its added Y atoms form endless sheets of sites under 4.7 Å apart. Since the film keeps the shear of its dopants' order, lengths in its plane differ by up to 5.3% in r²SCAN+rVV10 from those of an unsheared film on that electrode, whose permittivity could differ by tens of percent. Its own record lists a doubt.", "r²SCAN+rVV10": 13.6, "PBEsol": 12.8, "LDA": 14.5}], "agreement": {"margin": 2.5, "all methods": {"on_each_member's_sign": {"agree": 4, "disagree": 0}, "on_each_pair's_order": {"agree": 6, "disagree": 0}}, "PBEsol against r²SCAN+rVV10": {"on_each_member's_sign": {"agree": 4, "disagree": 0}, "on_each_pair's_order": {"agree": 6, "disagree": 0}, "mean_difference": -1.43, "mean_absolute_difference_as_percent_of_the_mean_size": 4.3, "mean_absolute_difference_in_changes_between_members_as_percent_of_their_mean_size": 5.5}, "LDA against r²SCAN+rVV10": {"on_each_member's_sign": {"agree": 4, "disagree": 0}, "on_each_pair's_order": {"agree": 6, "disagree": 0}, "mean_difference": -2.08, "mean_absolute_difference_as_percent_of_the_mean_size": 10.0, "mean_absolute_difference_in_changes_between_members_as_percent_of_their_mean_size": 16.0}}}, {"quantity": "the gap, in eV", "methods_and_checks": ["DFT in VASP at 0 K, in small ordered cells, from structures that the learned potential PET-MAD proposed. Each functional has its own relaxations, but for the hybrids and any G₀W₀, which are on the r²SCAN+rVV10 structures. Of the checks against measurements that bear on such cells, HSE06 passed 1 and missed none, as the members' records say. A doped cell is one arrangement in one shape of cell, either of which can decide the sign of a change."], "members": [{"member": "Al", "note": "As the cell repeats, its added Al atoms form endless sheets of sites under 4.7 Å apart. Since the film keeps the shear of its dopants' order, lengths in its plane differ by up to 1.5% in r²SCAN+rVV10 from those of an unsheared film on that electrode, whose permittivity could differ by tens of percent. Its own record lists a doubt.", "r²SCAN+rVV10": 2.56, "PBEsol": 2.19, "LDA": 2.17, "HSE06": 3.81, "dielectric-dependent hybrid": 3.78}, {"member": "Ga", "note": "As the cell repeats, its added Ga atoms form endless rows of sites under 4.7 Å apart. Since the film keeps the shear of its dopants' order, lengths in its plane differ by up to 1.6% in r²SCAN+rVV10 from those of an unsheared film on that electrode, whose permittivity could differ by tens of percent. Its own record lists a doubt.", "r²SCAN+rVV10": 2.38, "PBEsol": 2.01, "LDA": 1.96, "HSE06": 3.62, "dielectric-dependent hybrid": 3.45}, {"member": "Sc", "note": "As the cell repeats, its added Sc atoms form endless sheets of sites under 4.7 Å apart. Since the film keeps the shear of its dopants' order, lengths in its plane differ by up to 3.1% in r²SCAN+rVV10 from those of an unsheared film on that electrode, whose permittivity could differ by tens of percent. Its own record lists a doubt.", "r²SCAN+rVV10": 2.91, "PBEsol": 2.53, "LDA": 2.44, "HSE06": 4.17, "dielectric-dependent hybrid": 4.15}, {"member": "Y", "note": "As the cell repeats, its added Y atoms form endless sheets of sites under 4.7 Å apart. Since the film keeps the shear of its dopants' order, lengths in its plane differ by up to 5.3% in r²SCAN+rVV10 from those of an unsheared film on that electrode, whose permittivity could differ by tens of percent. Its own record lists a doubt.", "r²SCAN+rVV10": 3.17, "PBEsol": 2.8, "LDA": 2.7, "HSE06": 4.42, "dielectric-dependent hybrid": 4.48}], "agreement": {"margin": 0.02, "all methods": {"on_each_member's_sign": {"agree": 4, "disagree": 0}, "on_each_pair's_order": {"agree": 6, "disagree": 0}}, "PBEsol against r²SCAN+rVV10": {"on_each_member's_sign": {"agree": 4, "disagree": 0}, "on_each_pair's_order": {"agree": 6, "disagree": 0}, "mean_difference": -0.373, "mean_absolute_difference_as_percent_of_the_mean_size": 13.5, "mean_absolute_difference_in_changes_between_members_as_percent_of_their_mean_size": 1.1}, "LDA against r²SCAN+rVV10": {"on_each_member's_sign": {"agree": 4, "disagree": 0}, "on_each_pair's_order": {"agree": 6, "disagree": 0}, "mean_difference": -0.438, "mean_absolute_difference_as_percent_of_the_mean_size": 15.9, "mean_absolute_difference_in_changes_between_members_as_percent_of_their_mean_size": 10.7}, "HSE06 against r²SCAN+rVV10": {"on_each_member's_sign": {"agree": 4, "disagree": 0}, "on_each_pair's_order": {"agree": 6, "disagree": 0}, "mean_difference": 1.25, "mean_absolute_difference_as_percent_of_the_mean_size": 45.4, "mean_absolute_difference_in_changes_between_members_as_percent_of_their_mean_size": 2.2}, "dielectric-dependent hybrid against r²SCAN+rVV10": {"on_each_member's_sign": {"agree": 4, "disagree": 0}, "on_each_pair's_order": {"agree": 6, "disagree": 0}, "mean_difference": 1.21, "mean_absolute_difference_as_percent_of_the_mean_size": 43.9, "mean_absolute_difference_in_changes_between_members_as_percent_of_their_mean_size": 27.2}}}]}